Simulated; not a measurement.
{"formula": "Sc4Ir3Pd", "space_group": "P4/mmm", "property": "electric field gradients and quadrupole couplings", "method": {"name": "r²SCAN", "program": "our DFT code", "known_error": "These runs use's own PAW data, which differ from the ground state's."}, "notes": ["The gradients are for atoms at rest. Vzz is the tensor's principal value of largest size. A coupling is the size of eQVzz/h, for the isotope's tabulated quadrupole moment Q (Stone, IAEA, INDC(NDS)-0833, 2021). A site's number counts its element's sites in the structure's order.", "Spin–orbit coupling is left out, which can move the gradients at and beside Ir. In our tests it moved some heavy elements' by next to nothing, and Bi's in Bi₂Se₃ by over half."], "caution": "Some of these results are doubtful; see the notes after them.", "structure": {"cell": {"a": 4.52, "c": 6.601}, "sites": [["Sc", "4i", 0, 0.5, 0.2479], ["Ir", "1a", 0, 0, 0], ["Ir", "1b", 0, 0, 0.5], ["Ir", "1c", 0.5, 0.5, 0], ["Pd", "1d", 0.5, 0.5, 0.5]], "relaxed_in": "r²SCAN", "starting_structure": "a calculated one from the Alexandria database"}, "values": {"sites": {"Sc": {"Vzz_1e21_V_per_m2": 1.05, "asymmetry": 0.04, "isotope": "45Sc", "quadrupole_coupling_size_MHz": 5.6, "highest_NQR_line_MHz": 1.2}, "Ir1": {"Vzz_1e21_V_per_m2": 4.93, "asymmetry": 0.0, "Vzz_axis": "along c", "isotope": "191Ir", "quadrupole_coupling_size_MHz": 97.3, "highest_NQR_line_MHz": 48.7}, "Ir2": {"Vzz_1e21_V_per_m2": 4.45, "asymmetry": 0.0, "Vzz_axis": "along c", "isotope": "191Ir", "quadrupole_coupling_size_MHz": 87.9, "highest_NQR_line_MHz": 43.9}, "Ir3": {"Vzz_1e21_V_per_m2": 4.28, "asymmetry": 0.0, "Vzz_axis": "along c", "isotope": "191Ir", "quadrupole_coupling_size_MHz": 84.5, "highest_NQR_line_MHz": 42.2}, "Pd": {"Vzz_1e21_V_per_m2": 1.62, "asymmetry": 0.0, "isotope": "105Pd", "quadrupole_coupling_size_MHz": 25.9, "highest_NQR_line_MHz": 7.77}}}, "ground_state": {"method": "r²SCAN", "program": "our DFT code", "energy_above_hull_meV_per_atom": 6, "magnetic_order": "none"}, "notes_on_the_results": {"notes": ["At Ir2, a coarser mesh of k-points changes the gradient by 6%.", "By Löwdin's projections in our DFT code, Ir1's d orbitals hold 8.12 electrons, and dxy + dx²−y² − (dxz + dyz)/2 − dz² is −0.04, with z along the axis of Vzz; Ir2's d orbitals hold 8.18 electrons, and dxy + dx²−y² − (dxz + dyz)/2 − dz² is +0.03, with z along the axis of Vzz; Ir3's d orbitals hold 8.12 electrons, and dxy + dx²−y² − (dxz + dyz)/2 − dz² is −0.08, with z along the axis of Vzz. These counts move charge from anions to cations, so they compare only between sites with like neighbours, and to about 0.03 electron. A positive imbalance makes Vzz more positive, but uneven p orbitals, which aren't counted, often outweigh it.", "The gradient at Pd is what is left of large parts that cancel. In our repeats of gradients over 0.3 × 10²¹ V/m² that passed our other checks, our DFT code's and VASP's sizes differed by over a quarter at 3 of 36 sites of Pd.", "The gradient at Ir1, Ir2 and Ir3 is less sure than the known error says.", "At Sc and Pd, a coarser mesh of k-points may change the gradient by up to a quarter, or by 0.04 × 10²¹ V/m² where it is small."]}, "run_times": {"this_property": ["Our DFT code, r²SCAN single point with electric field gradients (8 atoms, 2,916 k-points): 83 s on 4 vCPUs (Intel Xeon).", "Our DFT code, r²SCAN single point with electric field gradients on a coarser k-mesh as a check (8 atoms, 1,372 k-points): 56 s on 4 vCPUs (Intel Xeon).", "Our DFT code, r²SCAN single point (8 atoms, 640 k-points): 24 s on 4 vCPUs (AMD EPYC).", "Together these used 11 vCPU-minutes."]}}